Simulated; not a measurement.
{"formula": "Fe4AlGe", "space_group": "C2/m", "property": "relaxed structure and formation energy", "method": {"name": "r²SCAN", "program": "dft", "known_error": "On magnetic metals in our tests, it missed measured formation enthalpies by 0.08 eV per atom and volumes by 2% on average. Its competing phases and elements may have used one too. Put on one zero, their energies agreed within 0.13 meV per atom in nine of ten, but about one magnetic run in fifty ended in another state."}, "notes": ["A learned potential took the relaxation's first steps, and DFT finished it. No distortion of lower symmetry was looked for, except any that an order of spins or orbitals brings, so the crystal may be unstable against one.", "The hull is built from a list of measured and predicted phases of these elements, in the same method. Most of those were relaxed by a learned potential and then loosely by DFT, which in a few left the potential's cell as it was.", "In our tests the cohesive energies of 22 transition metals missed by 0.4 eV per atom on average, and a compound carries its elements' errors in proportion.", "The states at the Fermi level are averaged over about 0.1 eV.", "A label such as Fe1 counts that element's sites, in the structure's order.", "The formation energy is relative to ferromagnetic bcc Fe, fcc Al and diamond Ge.", "r²SCAN puts the magnetic metals Cr, Fe and Co too low in energy beside many of their compounds, so one that has been made can seem unstable, most of all where that element is among its competing phases. In our tests, the formation energies of CoSb, Co₂P, Zr₂Co, HfCo₂, FeGe, FeSi and Cr₃Si lay about 0.1 to 0.2 eV per atom above measured ones, but those of Pt's alloys with Cr or Fe (CrPt₃, FePt, FePt₃ and Fe₃Pt) lay about as far below.", "r²SCAN can give a metal moments that are too large, or that the real one lacks, and can choose the wrong order."], "values": {"formation_energy_eV_per_atom": -0.108, "energy_above_hull_meV_per_atom": 39, "cohesive_energy_eV_per_atom": 4.46, "band_gap_eV": 0.0, "states_at_fermi_level_per_eV_per_atom": 0.42, "unenhanced_sommerfeld_coefficient_mJ_per_K2_per_mol_of_atoms": 0.99, "density_g_per_cm3": 7.2, "volume_Å3_per_atom": 12.41, "magnetic_order": "ferromagnetic", "kind_of_order_is_decided_in_this_method": true, "net_moment_μB_per_formula_unit": 10.04, "dimensions_of_bonding": 3, "is_polar": false, "nearest_neighbours_Å": {"Fe–Fe": 2.46, "Fe–Ge": 2.52, "Fe–Al": 2.54}, "neighbours": {"Fe1": "5 Fe (3 at 2.46, 1 at 2.55 and 1 at 2.60 Å), 3 Ge (1 at 2.52 and 2 at 2.89 Å) and 3 Al (2 at 2.54 and 1 at 2.87 Å)", "Fe2": "5 Fe at 2.46 to 2.60 Å, 3 Ge (2 at 2.53 and 1 at 2.88 Å) and 3 Al (1 at 2.55 and 2 at 2.86 Å)", "Al": "12 Fe (6 at 2.54 to 2.55 and 6 at 2.86 to 2.87 Å) and 2 Ge at 2.58 Å", "Ge": "12 Fe (6 at 2.52 to 2.53 and 6 at 2.88 to 2.89 Å) and 2 Al at 2.58 Å"}, "lowest_mixture_of_other_formulas": [{"formula": "Fe2Al", "space_group": "P-3m1", "share_of_atoms": 0.5, "formation_energy_eV_per_atom": -0.227, "structure_is_from": "Alexandria"}, {"formula": "Fe3Ge", "space_group": "Pm-3m", "share_of_atoms": 0.444, "formation_energy_eV_per_atom": -0.075, "structure_is_from": "the Materials Project"}, {"formula": "Ge", "share_of_atoms": 0.056}], "energy_above_that_mixture_meV_per_atom": 39}, "structure": {"cell": {"a": 8.761, "b": 4.085, "c": 5.151, "beta": 126.12}, "sites": [["Fe", "4i", 0.3312, 0, 0.0099], ["Fe", "4i", 0.3354, 0, 0.5189], ["Al", "2a", 0, 0, 0], ["Ge", "2c", 0, 0, 0.5]], "relaxed_in": "r²SCAN", "before_relaxation": {"source": "a calculated one from the Alexandria database", "space_group": "C2/m", "cell": {"a": 8.706, "b": 4.06, "c": 5.181, "beta": 126.32}, "sites": [["Fe", "4i", 0.3312, 0, 0.0102], ["Fe", "4i", 0.3356, 0, 0.5184], ["Al", "2a", 0, 0, 0], ["Ge", "2c", 0, 0, 0.5]]}}, "notes_on_the_results": {"notes": ["Another structure of this formula, one built by analogy with a form of Ni₄AlGe, in space group Pmc2_1, lies 11 meV per atom above the crystal."]}, "run_times": {"relaxation_and_ground_state": ["The learned potential PET-OMat, first guess at the structure, which DFT may not use (6 atoms): 8 s on 4 vCPUs (Intel Xeon).", "r²SCAN single point, 30 runs: from 7 s (6 atoms, 135 k-points, spin-polarised) to 70 s (12 atoms, 300 k-points, spin-polarised, light settings) on 4 vCPUs, summing to 13 min.", "r²SCAN relaxation, 4 runs (6 atoms, spin-polarised): from 30 s (525 k-points, 6 steps) to 76 s (525 k-points, 14 steps) on 4 vCPUs, summing to 3.2 min.", "r²SCAN relaxation (12 atoms, 280 k-points, spin-polarised, 7 steps): 14 s on 16 vCPUs (AMD EPYC).", "r²SCAN relaxation (12 atoms, 288 k-points, spin-polarised, 7 steps): 5 s on one H100 GPU.", "r²SCAN single point with band energies, 2 runs (6 atoms, 1,152 k-points, spin-polarised): 73 s (bands at 388 k-points) and 1.7 min (bands at 389 k-points) on 4 vCPUs (Intel Xeon).", "Together these used 81 vCPU-minutes and 5 s of an H100."]}}